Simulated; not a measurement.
{"formula": "Ni6ZnAl", "space_group": "P-6m2", "property": "optical response and colour of a metal", "method": {"name": "r²SCAN", "program": "dft", "known_error": "In our tests on 21 metals, its reflectance near 633 nm missed the measured one by 4 percentage points in the median, but by 19 to 28 in copper, TiN and AuAl₂, and in an earlier test by 38 in VN."}, "notes": ["The spectrum is that of independent particles, without local fields or spin–orbit coupling. The free electrons' damping isn't calculated, but taken as 0.1 eV. The transitions between bands are smeared by 0.1 eV, and their lifetimes, which would smooth peaks and dips, are left out.", "A reflectance is a flat surface's at normal incidence, and the colour is that of its mirror reflection in daylight. They and ε are means over polarisations. The film is free-standing and has that mean ε, and the sunlight is AM1.5G. The sphere is far smaller than the wavelength, and a value for a range is a mean over photon energy.", "These are the figures of the magnetic order that is given, and can change much with that order. The plasma energy and colour can be far off if the moments are false.", "The lowest plasmon is taken as the first energy at which ε₁ rises through zero with an ε₂ under 2, or under 5 if that zero is sharp. The strongest peak of energy loss can lie far higher. Over 8 eV ε₁ often grazes zero, so the plasmon can be many eV wide, and another zero could have counted. Its energy hasn't been tested against measurement.", "The remaining notes are on the crystal's structure and ground state.", "r²SCAN can give a metal moments that are too large, or that the real one lacks, and can choose the wrong order."], "caution": "The crystal's structure or ground state is in some doubt; see the notes after the results.", "structure": {"cell": {"a": 5.014, "c": 4.049}, "sites": [["Ni", "3j", 0.5028, 0.4972, 0], ["Ni", "3k", 0.8311, 0.1689, 0.5], ["Zn", "1a", 0, 0, 0], ["Al", "1d", "1/3", "2/3", 0.5]], "relaxed_in": "r²SCAN", "starting_structure": "a calculated one from the Open Quantum Materials Database"}, "values": {"unscreened_plasma_energy_of_free_electrons_eV": 4.22, "least_unscreened_plasma_energy_over_polarisations_eV": 3.6, "polarisation_of_plasmon_and_onset": "along c", "lowest_plasmon_eV": 12.93, "interband_onset_eV": null, "reflectance_percent": {"450 nm": 60, "550 nm": 66, "633 nm": 68, "650 nm": 68}, "permittivity_at_633_nm": {"ε1": -13, "ε2": 22}, "interband_ε2": {"0.5 eV": 75, "0.75 eV": 64, "1 eV": 59, "1.25 eV": 40, "1.5 eV": 32, "2 eV": 21, "3 eV": 9.6, "5 eV": 7.9}, "plasmonic_quality_−ε1/ε2_at_633_nm": 0.58, "colour_CIELAB": {"L*": 85, "a*": 0, "b*": 5, "C*": 5}, "sunlight_absorbed_by_an_opaque_piece_percent": 31, "daylight_through_a_10_nm_film_percent": 23, "width_of_hyperbolic_range_eV": 0.0, "absorption_of_a_small_sphere_in_water_um2_per_um3": {"400 to 700 nm": 18, "700 to 1350 nm": 3.5}, "mean_interband_ε2_from_800_to_2500_nm": 52}, "ground_state": {"method": "r²SCAN", "program": "dft", "energy_above_hull_meV_per_atom": 25, "magnetic_order": "ferromagnetic"}, "notes_on_the_results": {"notes": ["The free electrons' plasma energy is 4.22 eV (3.6 across c and 5.2 along c). The plasmon is given for light polarised along c, where the crystal conducts best. That polarisation's ε₁ first rises through zero at 3.82 eV, but with an ε₂ of 5.9 that is too damped to count as a plasmon. The lowest zero that is sharp, or has little loss, is the plasmon at 12.93 eV.", "Up to 8 eV, the mean ε₂ of the transitions between bands has a local peak of 8.0 at 5.0 eV. For light polarised along c, the ε₂ of the transitions between bands is already over 1 at 0.3 eV, the lowest energy that is looked at, so no onset is given. A clear window, in which it stays under 1 just above the plasmon, is looked for only where the plasmon lies under 5 eV.", "The absorption of a small sphere of it in water has no strong, clear peak between 0.5 and 5 eV, but rises to 56 μm² per μm³ by 5 eV. The sphere's plasmon needs ε₁ near −3.5 and a small ε₂.", "From 3.83 eV to 4.29 eV, ε₁ is negative for one polarisation and positive for another, and that is the widest of several such stretches. But to count as hyperbolic it has to be larger in size than ε₂ in both, and no such range is 0.05 eV wide. Within that stretch it comes nearest at 4.00 eV, where ε is −1.6 + 6.4i across c and 1.2 + 6.9i along c.", "The remaining notes are on the crystal's structure and ground state.", "Another structure of this formula, one from Alexandria in space group P4/mmm, lies 13 meV per atom below the crystal."]}, "run_times": {"this_property": ["r²SCAN single point with independent-particle optics (8 atoms, 1,200 k-points, 125 bands, k·p interpolation between the k-points, spin-polarised): 8.3 min on 4 vCPUs (Intel Xeon)."]}}